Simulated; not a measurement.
{"formula": "BP", "crystal": "BP", "space_group": "F-43m", "property": "how much a point defect lowers the lattice thermal conductivity", "of": {"defect": "Mo between the atoms", "charge": 0, "unpaired_electrons": 0, "masses_amu": {"Mo": 96.0}, "1e20_per_cm3_as_percent_of_the_atoms": 0.12}, "series": ["Defects between the atoms in BP, at a charge of 0, as scatterers of heat", "Mo between the atoms in BP, at each charge, as a scatterer of heat", "Mo between the atoms in different crystals, at a charge of 0, as a scatterer of heat"], "method": {"programs": "VASP 6.6.1 for the forces, phono3py 4.13 for three-phonon scattering and the Boltzmann equation, FourPhonon 1.3 for four-phonon scattering, and our own scripts for the sum over the three lowest branches, isotope scattering (by Tamura's formula), relaxations, force constants and T-matrix", "steps": ["The defect's spin and starting structure were taken from a separate search of ours in VASP, among several structures. By that search's energies in r²SCAN, set against HSE06's band edges, this is its stable charge for Fermi levels from 0.76 to 1.96 eV above the valence-band top, in a gap of 1.96 eV.", "It was relaxed in r²SCAN in supercells of 64 and 216 sites, and from r²SCAN's structure in HSE06 and in PBEsol in 64, each at that method's own lattice constants. Since one k-point can distort a defect in the small supercell, r²SCAN relaxed it there with 4 symmetric ones, and the force that one alone then leaves was taken out of the other two methods' first relaxations. Its distances and stretching constants are given for the large supercell in r²SCAN, and for the small one in the other two.", "In each of those, force constants were calculated for the guest and its first neighbours, and for any far-moved or spin-bearing atoms and their neighbours, by moves of ±0.02 Å, with symmetry used for equivalent atoms. HSE06 and PBEsol take the change from the small supercell to the large one from r²SCAN. Further out, to about 9 Å, the change in the force constants comes from the defect's strain and the pure crystal's third-order constants.", "Each phonon's rate of scattering is the T-matrix's, which holds to all orders for one defect in an endless crystal (after Mingo and others, 2010). It's averaged over the defect's orientations, multiplied by the concentration, and added to the phonon's other rates. A rate that is given for a frequency is a weighted mean over the phonons within about 12% of it, each scaled to it as the fourth power (or within about 20% and as the square, for the pure crystal's). So near a sharp resonance it can be far from the rate at that very frequency. Mass and bonds interfere, so their separate parts don't add up to the whole. A resonance here is a frequency at which one scattering channel's phase shift rises through an odd multiple of π/2, where that channel scatters as strongly as it can. It may be sharp or very broad, and is counted only if the shift goes on by at least 0.1π before it falls back. The shifts are found with the crystal's spectrum smoothed over about 0.2% of its highest frequency, so a resonance that needs a sharper feature of that spectrum, such as a flat band's edge, isn't counted. In 200 tests on coarser grids of frequencies and wavevectors, 96% gave the same result within 3%. In the others the lowest resonance moved by up to 60%, or was found on only one grid.", "The pure crystal was relaxed in each method, at 0 K and with no thermal expansion. HSE06's was relaxed in r²SCAN with the hybrid's change in the forces and stress added, as found in a supercell of 64 atoms.", "Its harmonic force constants come from moving each atom by ±0.02 Å, in r²SCAN in a supercell of 216 atoms. HSE06's and PBEsol's are those, plus the method's own difference from r²SCAN in 64 atoms. Each supercell has one k-point, away from Γ, and a cutoff of 420 eV. The dipoles' long-range part has VASP's Born charges in PBEsol, and the electronic permittivity in r²SCAN from our DFT code.", "Its third- and fourth-order constants were fitted to the forces in small, randomly shaken supercells, in r²SCAN and in PBEsol. HSE06 has no fit of its own. It takes r²SCAN's, with the third order multiplied by 1.04, the ratio of the two methods' cubic forces in one shaken supercell.", "The conductivity is the lattice's alone, with three-phonon, four-phonon and natural isotope scattering, and is a mean over directions unless one is named. Relaxation times were summed over a mesh of 29,791 wavevectors, except in the three lowest branches, which our own script summed over 6,000 distinct ones that crowd towards Γ. There the three- and four-phonon rates are interpolated, with the three-phonon ones near Γ calculated on meshes two and four times as fine. For longer waves than were calculated, both are taken to fall as the square of the frequency. What the full solution of the Boltzmann equation adds to the relaxation times' result was taken from a mesh of 9,261 wavevectors, and the tunnelling between branches was added."], "known_error": "This method missed our pass mark against measurements at 300 K. For 11 impurities that give few free carriers, r²SCAN's added thermal resistivity is typically off by a factor of 1.6, either way, where the mark was 1.5. The worst three are off by 2.5 to 3, and the conductivity itself typically by 22%. Of 21 pairs of their samples that differ clearly, 15 are in the right order. A twelfth impurity gave no result. No interstitial is in that check. The change in the force constants is cut off beyond the nearest atoms, in every method alike. Against r²SCAN's own forces for a frozen sound wave, on ten dopants, that put the bonds' part of the scattering off by about 10% in the middle of the acoustic band, and by a typical factor of 1.5 (2.7 at worst) at the lowest frequencies tested, either way. Against published calculations of 12 defects, r²SCAN's added resistivity is within 40% for nine. For three shallow dopants it's about two to four times smaller than theirs, which we haven't explained."}, "results": {"r²SCAN": {"mean_conductivity_at_300_K_W_per_m_K": {"pure": 452, "1e17 per cm³": 443, "1e18 per cm³": 393, "1e19 per cm³": 229, "1e20 per cm³": 70.4, "1e21 per cm³": 16.4}, "defects_per_cm3_that_lower_it_by": {"a tenth": 7.1e+17, "half": 1e+19}, "with_1e20_defects_per_cm3": {"fall_at_300_K_percent": 84, "added_thermal_resistivity_at_300_K_m_K_per_kW": 12, "conductivity_at_300_K_with_part_of_the_scattering_W_per_m_K": {"the change of the bonds alone, as if the guest had no mass": 81.4}, "other_conductivities_W_per_m_K": {"at 200 K": {"pure": 903, "with_defects": 87.6}, "at 400 K": {"pure": 297, "with_defects": 60.9}, "at 600 K": {"pure": 177, "with_defects": 49.7}, "with boundaries that limit free paths to 20 nm, at 300 K": {"pure": 34.1, "with_defects": 21.2}, "with boundaries that limit free paths to 100 nm, at 300 K": {"pure": 105, "with_defects": 36.6}, "with boundaries that limit free paths to 1000 nm, at 300 K": {"pure": 272, "with_defects": 46.8}}, "below_which_half_of_the_heat_is_carried_by_relaxation_times_at_300_K": {"frequency_THz": {"pure": 5.7}, "free_path_nm": {"pure": 540}}, "mean_scattering_rates_of_phonons_at_300_K_per_ns": {"1.5 THz": {"in_the_pure_crystal": 2.3}, "2 THz": {"in_the_pure_crystal": 4.8}, "3 THz": {"in_the_pure_crystal": 7.2}, "4 THz": {"in_the_pure_crystal": 6.8}, "6 THz": {"in_the_pure_crystal": 15}, "8 THz": {"in_the_pure_crystal": 36}}}, "lowest_resonance": {"frequency_THz": 2.3}, "the_guest's_neighbours": [{"to": "1 B", "distance_Å": 2.09, "stretching_constant_eV_per_Å2": 10.0}, {"to": "3 B", "distance_Å": 2.13, "stretching_constant_eV_per_Å2": 9.3}, {"to": "3 P", "distance_Å": 2.42, "stretching_constant_eV_per_Å2": 9.1}, {"to": "3 P", "distance_Å": 2.44, "stretching_constant_eV_per_Å2": 9.1}], "principal_stiffnesses_against_moving_that_atom_alone_eV_per_Å2": {"Mo": [31.6, 33.5, 33.5]}}, "HSE06": {"no_result": "Relaxed in HSE06 with one k-point, an atom moved 0.20 Å from its place in r²SCAN. But with the effect of 4 symmetric k-points added, as found in r²SCAN, the structure that it reached lies 0.058 eV above its unrelaxed start. So that move is probably false, and no values are given."}, "PBEsol": {"no_result": "Set in the endless crystal, the defect's force constants in PBEsol leave one distortion unstable, though the supercell showed no clear instability. So it lies too near an instability for harmonic scattering rates."}}, "structure": {"host": {"cell_in_Å": {"r²SCAN": {"a": 4.532}, "HSE06": {"a": 4.516}, "PBEsol": {"a": 4.521}}, "sites_in_r²SCAN": [["B", "4a", 0.0, 0.0, 0.0], ["P", "4c", 0.25, 0.25, 0.25]], "starting_structure": "a measured one from the Crystallography Open Database"}, "the_guest's_place_in_r²SCAN_as_fractions_of_the_cell": [0.254, 0.254, 0.746], "nearby_atoms_in_r²SCAN_in_Å_from_the_guest_with_x_along_a_and_y_in_the_plane_of_a_and_b": [["Mo", 0.0, 0.0, 0.0], ["B", -1.21, -1.2, 1.21], ["B", 1.09, 1.29, 1.3], ["B", -1.3, 1.09, -1.29], ["B", 1.29, -1.3, -1.09], ["P", 0.04, 2.41, 0.1], ["P", 2.41, -0.1, -0.04], ["P", -0.1, 0.04, -2.41], ["P", -0.02, 0.03, 2.44], ["P", -2.44, -0.02, -0.03], ["P", 0.02, -2.44, 0.02]]}, "notes": {"on all the methods": ["These values are for this defect alone, spread at random, with no clusters or precipitates. The higher concentrations may be far more than the crystal can dissolve.", "Spin–orbit coupling is left out.", "In r²SCAN, the added resistivity at 1e20 per cm³ changes by under 0.1% without the finest mesh of wavevectors, by relaxation times.", "In the small supercell, one k-point leaves a force of up to 0.44 eV/Å in r²SCAN on the structure that was relaxed with several. So the defect feels its periodic images strongly there, and the other methods' differences from r²SCAN are less sure.", "The pure crystal's own force constants and scattering rates were calculated once beforehand, in 77 core-hours, which the runs below leave out."], "on r²SCAN": ["Harmonic force constants describe that poorly, so these values are rough."]}, "run_times": ["r²SCAN relaxation in VASP, 4 runs (65 atoms): 40 to 919 s each on 32 vCPUs (AMD EPYC).", "r²SCAN relaxation in VASP, 5 runs (65 to 217 atoms): 34 to 1,757 s each on 16 vCPUs (AMD EPYC, Intel Xeon).", "r²SCAN force constants in VASP, 7 runs (65 to 217 atoms): 594 to 1,451 s each on 16 vCPUs (AMD EPYC, Intel Xeon).", "the change in the force constants, and the supercell's stability, 7 runs: 1 to 2 s each on 4 vCPUs (AMD EPYC, Intel Xeon).", "the T-matrix, and the Boltzmann equation in phono3py, 2 runs: 318 to 468 s each on 16 vCPUs (AMD EPYC, Intel Xeon).", "the scattering's phase shifts, for any resonances, 2 runs: 80 to 81 s each on 16 vCPUs (Intel Xeon).", "HSE06 relaxation in VASP, 4 runs (65 atoms): 109 to 1,062 s each on 16 vCPUs (AMD EPYC, Intel Xeon).", "HSE06 force constants in VASP, 2 runs (65 atoms): 1,742 to 2,089 s each on 16 vCPUs (AMD EPYC).", "PBEsol relaxation in VASP, 4 runs (65 atoms): 13 to 182 s each on 16 vCPUs (AMD EPYC, Intel Xeon).", "PBEsol force constants in VASP, 3 runs (65 atoms): 114 to 359 s each on 16 vCPUs (AMD EPYC, Intel Xeon).", "PBEsol relaxation in VASP, 2 runs (65 atoms): 251 to 261 s each on 32 vCPUs (AMD EPYC, Intel Xeon).", "the T-matrix, and the Boltzmann equation in phono3py, with no result: 26 s on 16 vCPUs (Intel Xeon)."]}